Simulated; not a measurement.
{"formula": "BaPt2P3", "space_group": "P2_1/c", "property": "Seebeck coefficient against doping and temperature", "of": {"carriers": "electrons"}, "method": {"name": "Boltzmann equation at a constant relaxation time, on r²SCAN's bands with spin–orbit coupling", "program": "The DFT code and BoltzTraP2 26.3.1", "known_error": "In our tests on 18 doped crystals with gaps under 1 eV in r²SCAN, it missed 76 measured coefficients by 24 μV/K in the median, and nine in ten by under 100. Our checks add no k-points between the lines that a note describes, so a value can occasionally be off by several times what they show, above all where many bands cross near an edge, as in a supercell."}, "notes": ["The undoped values hang on the gap, and the coefficient above all on the assumption that electrons and holes have the same relaxation time.", "Each mass is that of one parabolic band with as many electrons and the same conductivity or Seebeck coefficient. Those are of the electrons alone, and count the undoped crystal's own among them.", "The values without an axis are for grains of all orientations side by side. In so low a symmetry the axes are the conductivity's principal ones, which are found anew at each doping and temperature.", "While one sign of carrier conducts, the coefficient depends on how the relaxation time changes with energy, and not on its length. The second set of values has scattering in proportion to the density of states, which in doped crystals missed measurements by more, nearly always falling short, and sometimes had the wrong sign.", "The highest power factor is sought among the dopings of 10¹⁷ to 10²¹ per cm³ that give the coefficient the carriers' own sign, and leave the Fermi level within 0.5 eV of the gap.", "Doping only moves the Fermi level in the static crystal's bands, which is crude at 10²¹ per cm³. Phonon drag and polarons are left out, and whether the crystal can be so doped or so heated isn't calculated."], "caution": "Some of these results are doubtful; see the notes after them.", "structure": {"cell": {"a": 8.365, "b": 5.802, "c": 11.7, "beta": 106.78}, "sites": [["Ba", "4e", 0.2403, 0.0861, 0.3521], ["Pt", "2a", 0, 0, 0], ["Pt", "2b", 0.5, 0, 0], ["Pt", "4e", 0.3384, 0.5161, 0.1613], ["P", "4e", 0.0693, 0.1207, 0.5699], ["P", "4e", 0.2757, 0.6158, 0.5829], ["P", "4e", 0.4551, 0.1522, 0.1746]], "relaxed_in": "r²SCAN", "starting_structure": "a calculated one from the Materials Project"}, "values": {"net_doping_per_cm3": [1e+18, 1e+19, 1e+20, 1e+21], "seebeck_coefficient_microvolt_per_K": {"300 K": [-219, -336, -172, -51], "600 K": [23, -66, -235, -89], "900 K": [9, -8, -141, -112]}, "seebeck_coefficient_with_scattering_by_density_of_states_microvolt_per_K": {"300 K": [103, -234, -98, -48], "600 K": [113, 77, -139, -85], "900 K": [40, 32, -57, -109]}, "seebeck_coefficient_by_axis_microvolt_per_K": {"best conducting": {"300 K": [-183, -343, -184, -59], "600 K": [49, -43, -245, -102], "900 K": [27, 8, -140, -128]}, "second": {"300 K": [-262, -327, -164, -42], "600 K": [104, -21, -234, -72], "900 K": [83, 62, -173, -91]}, "third": {"300 K": [-221, -337, -164, -47], "600 K": [-185, -183, -209, -78], "900 K": [-158, -160, -98, -93]}}, "conductivity_over_relaxation_time_1e18_per_ohm_m_s": {"300 K": [0.063, 0.34, 3.1, 23], "600 K": [0.95, 0.96, 2.8, 22], "900 K": [3.2, 3.2, 3.9, 21]}, "conductivity_over_relaxation_time_by_axis_1e18_per_ohm_m_s": {"best conducting": {"300 K": [0.083, 0.42, 3.9, 34], "600 K": [1.4, 1.4, 3.9, 34], "900 K": [5.0, 5.0, 5.9, 34]}, "second": {"300 K": [0.066, 0.39, 3.4, 22], "600 K": [0.91, 0.88, 2.8, 20], "900 K": [2.8, 2.8, 3.3, 18]}, "third": {"300 K": [0.04, 0.2, 1.9, 12], "600 K": [0.53, 0.6, 1.6, 11], "900 K": [1.7, 1.8, 2.4, 10]}}, "undoped_seebeck_coefficient_microvolt_per_K": {"300 K": 62, "600 K": 33, "900 K": 11}, "undoped_seebeck_coefficient_with_scattering_by_density_of_states_microvolt_per_K": {"300 K": 259, "600 K": 116, "900 K": 41}, "undoped_seebeck_coefficient_by_axis_microvolt_per_K": {"best conducting": {"300 K": 106, "600 K": 59, "900 K": 29}, "second": {"300 K": 96, "600 K": 115, "900 K": 85}, "third": {"300 K": -102, "600 K": -182, "900 K": -158}}, "undoped_conductivity_over_relaxation_time_1e18_per_ohm_m_s": {"300 K": 0.058, "600 K": 0.95, "900 K": 3.2}, "undoped_conductivity_over_relaxation_time_by_axis_1e18_per_ohm_m_s": {"best conducting": {"300 K": 0.081, "600 K": 1.4, "900 K": 5.0}, "second": {"300 K": 0.059, "600 K": 0.92, "900 K": 2.8}, "third": {"300 K": 0.034, "600 K": 0.52, "900 K": 1.7}}, "undoped_carriers_of_each_sign_per_cm3": {"300 K": 6.6e+17, "600 K": 1.5e+19, "900 K": 6.2e+19}, "fermi_level_above_the_conduction_band_bottom_eV": {"300 K": [-0.08, -0.03, 0.04, 0.19], "600 K": [-0.11, -0.1, -0.01, 0.19], "900 K": [-0.11, -0.11, -0.05, 0.17]}, "conductivity_mass_in_electron_masses": {"300 K": [0.84, 0.85, 0.92, 1.2], "600 K": [1.0, 1.0, 1.1, 1.3], "900 K": [1.2, 1.2, 1.2, 1.3]}, "seebeck_mass_in_electron_masses": {"300 K": [1.4, 1.4, 1.6, 1.7], "600 K": [1.6, 1.6, 1.7, 1.6], "900 K": [1.6, 1.6, 1.6, 1.4]}, "highest_power_factor_over_relaxation_time_1e10_W_per_m_K2_s": {"300 K": 9.9, "600 K": 22, "900 K": 29}, "doping_at_that_power_factor_per_cm3": {"300 K": 2e+20, "600 K": 4e+20, "900 K": 6e+20}, "seebeck_coefficient_at_that_power_factor_microvolt_per_K": {"300 K": -126, "600 K": -151, "900 K": -146}, "gap_of_these_bands_eV": 0.17}, "ground_state": {"method": "r²SCAN", "program": "dft", "energy_above_hull_meV_per_atom": 0, "magnetic_order": "none"}, "notes_on_the_results": {"notes": ["The undoped crystal's own electrons and holes change the coefficient by 10 μV/K or more up to 10¹⁸ per cm³ at 300 K, up to 10²⁰ at 600 K and up to 10²⁰ at 900 K, and the second set's often at heavier doping and lower temperature too. Those values, of which some even have their sign reversed, hang on the gap, and on giving electrons and holes the same relaxation time. r²SCAN usually makes a gap too narrow. HSE06 gives these bands a gap of 0.45 eV.", "The bands have a gap of 0.17 eV, against a gap of 0.18 eV without spin–orbit coupling.", "Within 0.3 eV of their bottom, the conduction bands have minima at a point near k = (0.5, 0.44, 0) (2 valleys). Here k is in the reciprocal axes of the conventional cell. Valleys with a barrier of under 15 meV between them count as one. Where two bands cross, the interpolation can make the crossing look like a valley.", "The sums count the calculated bands' states within 1.2 eV of the band edges, with BoltzTraP2's limit on the Fermi function's argument (fd._FD_XMAX) set to 60. For the second set, our script finds the mean squared velocity at each energy in bins of 0.005 meV, on up to eight randomly shifted k-meshes.", "BoltzTraP2 interpolated the bands from 1,514 k-points that symmetry leaves distinct, and misses further points near the edges by about 1 meV. The crystal's lattice planes lie up to 11.2 Å apart, so each k-point near a band edge was put on a line of 16 across the zone, at right angles to those planes. As a check, the sums were repeated with lines of half as many, and with a Fourier series that is smoother from one line to the next, and on a coarser mesh of the interpolated bands, each time with other random shifts. That changes the given tables of Seebeck coefficients and conductivities by 3% or less, with a coefficient's size taken as at least 86 μV/K and at most 500.", "The remaining notes are on the crystal's structure and ground state.", "In r²SCAN, a gap as narrow as this crystal's is often half the real one, or less."]}, "run_times": {"this_property": ["r²SCAN+SOC single point with band energies, 5 runs (24 atoms, 36 k-points): from 56 s (bands at 28 k-points) to 2.0 min (bands at 103 k-points) on 16 vCPUs (AMD EPYC), summing to 8.7 min.", "r²SCAN+SOC single point with band energies, 7 runs (24 atoms, 36 k-points): from 3.4 min to 18 min (both of those: bands at 163 k-points) on 16 vCPUs (Intel Xeon), summing to 47 min.", "BoltzTraP2, band interpolation and Boltzmann transport, 4 runs (24 atoms, 12 bands): from 8 s (762 irreducible k-points) to 41 s (1,514 irreducible k-points) on 4 vCPUs (Intel Xeon), summing to 92 s.", "BoltzTraP2, band interpolation and search for valleys (24 atoms, 12 bands, 381 irreducible k-points): 3 s on 4 vCPUs (AMD EPYC).", "Together these used 15 vCPU-hours."]}}